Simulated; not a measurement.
{"formula": "MnInGaBr4", "space_group": "P2_1/m", "property": "magnetic ordering temperature, exchange couplings and magnons", "method": {"name": "r²SCAN+U+rVV10 (U = 1.7 eV on Mn) fit to collinear orders' energies, with a classical Monte Carlo", "program": "The DFT code and UppASD 6.0.2", "known_error": "On oxides and fluorides with a U it was mostly too low, and came within a quarter of the measured ordering temperature for 7 of 9 in our first test but only 1 of 11 in a second, where it gave 0.1 to 2 times the measured one, and it was far too high for a ferromagnetic iodide."}, "notes": ["These values belong to the calculated collinear order, which may well not be the real one, and another order would have others.", "The couplings are from the energies of collinear orders, with the relaxed crystal held. 17 runs were made, in cells of up to 28 atoms. The k-meshes have 12 to 24 points.", "The model leaves out anisotropy, which can hold a collinear order against a small gain.", "The Curie–Weiss temperature is much rougher than an ordering temperature, and can have the wrong sign where couplings compete.", "A coupling's neighbours are the number of such pairs that an atom of its first site has, on average.", "With the same couplings, quantum spins S would have mean-field and Curie–Weiss temperatures (S + 1)/S times as large as these classical ones.", "With a U the couplings and magnons may still be too strong. Classical spins order too low, which can hide that in the temperature.", "The remaining notes are on the crystal's structure and ground state.", "In our tests on five chlorides and bromides, the gap in r²SCAN with a U was up to 1.5 eV too narrow.", "r²SCAN+U+rVV10 can choose the wrong magnetic order, or give one to a crystal that really has none."], "caution": "Some of these results are doubtful; see the notes after them.", "structure": {"cell": {"a": 7.298, "b": 7.328, "c": 8.656, "beta": 107}, "sites": [["Mn", "2e", 0.2481, 0.25, 0.3186], ["In", "2e", 0.7615, 0.25, 0.9609], ["Ga", "2e", 0.7778, 0.25, 0.4632], ["Br", "2e", 0.3999, 0.25, 0.0969], ["Br", "2e", 0.4461, 0.25, 0.6076], ["Br", "4f", 0.0109, 0.5099, 0.2684]], "relaxed_in": "r²SCAN+U+rVV10 (U = 1.7 eV on Mn)", "starting_structure": "a calculated one from the Alexandria database"}, "values": {"neel_temperature_K": null, "mean_field_temperature_K": null, "curie_weiss_temperature_K": -6.3, "model_keeps_the_order": false, "magnon_bandwidth_meV": null, "mean_spins_with_what_they_induce_μB": {"Mn": 5.0}, "chief_couplings": [{"pair": "Mn–Mn", "distance_Å": 5.48, "neighbours": 2, "spins": "opposed", "J_meV": -0.34}, {"pair": "Mn–Mn", "distance_Å": 6.56, "neighbours": 2, "spins": "opposed", "J_meV": 0.03}, {"pair": "Mn–Mn", "distance_Å": 6.73, "neighbours": 2, "spins": "opposed", "J_meV": -0.09}, {"pair": "Mn–Mn", "distance_Å": 7.3, "neighbours": 2, "spins": "parallel", "J_meV": -0.06}, {"pair": "Mn–Mn", "distance_Å": 7.33, "neighbours": 2, "spins": "parallel", "J_meV": -0.24}, {"pair": "Mn–Mn", "distance_Å": 8.32, "neighbours": 2, "spins": "opposed", "J_meV": -0.06}, {"pair": "Mn–Mn", "distance_Å": 8.66, "neighbours": 2, "spins": "parallel", "J_meV": -0.06}]}, "ground_state": {"method": "r²SCAN+U+rVV10", "program": "dft", "energy_above_hull_meV_per_atom": 115, "magnetic_order": "antiferromagnetic"}, "notes_on_the_results": {"notes": ["They are fitted to E = −Σ J e·e over pairs of unit vectors, so a positive J favours parallel spins. There are 7 couplings, out to 8.7 Å, which take in those of longer bonds. The fit misses the energies by 0.02 meV per spin, where those energies span 1.2 meV per spin. One of the orders lies 0.24 meV per spin below the calculated order.", "All of one atom's couplings add up to: Mn +0.22 meV. In such a sum each counts as positive where it favours this order. In the model, parallel spins lie 0.93 meV per spin above this order, with the structure held.", "Cooled in UppASD, the model ends in a spiral or canted state, 0.33 meV per spin below this order. That gain is 74.3% of the cooled state's energy. In that state the Mn–Mn pairs at 5.48 Å that are opposed in this order have a mean cosine of −0.42, and the Mn–Mn pairs at 7.33 Å that are parallel in this order have a mean cosine of −0.65.", "In a classical Monte Carlo (UppASD) the cooled state orders at 1.8 K, against 3.4 K in mean field. Since that state isn't the collinear order that was calculated, neither of its temperatures is given as a value.", "The remaining notes are on the crystal's structure and ground state.", "The crystal's relaxation moved far from the starting structure."]}, "run_times": {"this_property": ["r²SCAN+U+rVV10 single point, 2 runs (14 atoms, 24 k-points, spin-polarised): 33 to 34 s each on 4 vCPUs (Intel Xeon).", "r²SCAN+U+rVV10 single point, 15 runs (28 atoms, 12 k-points, spin-polarised): 10 to 29 s each on 16 vCPUs (Intel Xeon), summing to 4.2 min.", "UppASD, classical Heisenberg Monte Carlo temperature scan with the model's ground state (2 spins and 14 couplings per cell, supercells of some thousands of spins): 35 s on 16 vCPUs (AMD EPYC).", "Together these used 82 vCPU-minutes."]}}